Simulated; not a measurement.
{"series": "decomposition of an adsorbed fragment, as the site changes (reaction: PHC(CH₃)₃* → PC(CH₃)₃* + H*; crystal: Ge; face: (001)-2×1; cover of the other sites: none; other atom's group: H)", "what_changes": "the site", "about": "These values are gathered from the members' own records, and the series may have further members that aren't given here. A pair of members is compared in the methods that have both. The methods disagree on it if two put it in opposite orders, each by more than any stated margin, and it's otherwise too close to tell if one is within that margin. Signs are counted likewise. A percentage is null where the mean size is within the margin. Agreement between methods doesn't show that they're right.", "quantities": [{"quantity": "the barrier from the lowest earlier minimum on the surface to the saddle, in eV", "methods_and_checks": ["Plane-wave PAW DFT on slabs in the DFT code, with no zero-point terms. A learned potential proposed the structures, r²SCAN+rVV10 converged them, and any other method is a single point on those. This sort of step missed our check against measurements. Against a barrier that we estimated from the measured lifetime of SiH₃ on Si(001) and an assumed prefactor, with zero-point terms added and the lowest of our mechanisms, r²SCAN+rVV10 was 0.34 eV too low (36% of its size). On the same structures the error was 0.34 eV (37%) in HSE06-D3(BJ), 0.53 eV (56%) in rev-vdW-DF2, 0.40 eV (43%) in RPBE. RPBE has no dispersion term, so can put a state that dispersion binds, as it does a large adsorbed molecule, far too high. The methods' agreement is therefore also counted without it."], "members": [{"member": "at neighbouring atoms of two dimers in one row (Ge–PHC(CH₃)₃ and Ge–H)", "r²SCAN+rVV10": 0.84, "HSE06-D3(BJ)": 0.95, "rev-vdW-DF2": 0.83, "RPBE": 0.96}, {"member": "at the two atoms of one dimer (Ge–PHC(CH₃)₃ and Ge–H)", "r²SCAN+rVV10": 1.29, "HSE06-D3(BJ)": 1.5, "rev-vdW-DF2": 1.25, "RPBE": 1.14}], "agreement": {"margin": 0.03, "all methods but RPBE": {"on_each_member's_sign": {"agree": 2, "disagree": 0}, "on_each_pair's_order": {"agree": 1, "disagree": 0}}, "all methods": {"on_each_member's_sign": {"agree": 2, "disagree": 0}, "on_each_pair's_order": {"agree": 1, "disagree": 0}}, "HSE06-D3(BJ) against r²SCAN+rVV10": {"on_each_member's_sign": {"agree": 2, "disagree": 0}, "on_each_pair's_order": {"agree": 1, "disagree": 0}, "mean_difference": 0.16, "mean_absolute_difference_as_percent_of_the_mean_size": 15.0, "mean_absolute_difference_in_changes_between_members_as_percent_of_their_mean_size": 22.2}, "rev-vdW-DF2 against r²SCAN+rVV10": {"on_each_member's_sign": {"agree": 2, "disagree": 0}, "on_each_pair's_order": {"agree": 1, "disagree": 0}, "mean_difference": -0.025, "mean_absolute_difference_as_percent_of_the_mean_size": 2.3, "mean_absolute_difference_in_changes_between_members_as_percent_of_their_mean_size": 6.7}, "RPBE against r²SCAN+rVV10": {"on_each_member's_sign": {"agree": 2, "disagree": 0}, "on_each_pair's_order": {"agree": 1, "disagree": 0}, "mean_difference": -0.015, "mean_absolute_difference_as_percent_of_the_mean_size": 12.7, "mean_absolute_difference_in_changes_between_members_as_percent_of_their_mean_size": 60.0}}}, {"quantity": "the largest rise on the whole way from the reactants to the products, any desorption included, in eV", "methods_and_checks": ["Plane-wave PAW DFT on slabs in the DFT code, with no zero-point terms. A learned potential proposed the structures, r²SCAN+rVV10 converged them, and any other method is a single point on those. This sort of step missed our check against measurements. Against a barrier that we estimated from the measured lifetime of SiH₃ on Si(001) and an assumed prefactor, with zero-point terms added and the lowest of our mechanisms, r²SCAN+rVV10 was 0.34 eV too low (36% of its size). On the same structures the error was 0.34 eV (37%) in HSE06-D3(BJ), 0.53 eV (56%) in rev-vdW-DF2, 0.40 eV (43%) in RPBE. RPBE has no dispersion term, so can put a state that dispersion binds, as it does a large adsorbed molecule, far too high. The methods' agreement is therefore also counted without it."], "members": [{"member": "at neighbouring atoms of two dimers in one row (Ge–PHC(CH₃)₃ and Ge–H)", "r²SCAN+rVV10": 0.84, "HSE06-D3(BJ)": 0.95, "rev-vdW-DF2": 0.83, "RPBE": 0.96}, {"member": "at the two atoms of one dimer (Ge–PHC(CH₃)₃ and Ge–H)", "r²SCAN+rVV10": 1.29, "HSE06-D3(BJ)": 1.5, "rev-vdW-DF2": 1.25, "RPBE": 1.14}], "agreement": {"margin": 0.03, "all methods but RPBE": {"on_each_member's_sign": {"agree": 2, "disagree": 0}, "on_each_pair's_order": {"agree": 1, "disagree": 0}}, "all methods": {"on_each_member's_sign": {"agree": 2, "disagree": 0}, "on_each_pair's_order": {"agree": 1, "disagree": 0}}, "HSE06-D3(BJ) against r²SCAN+rVV10": {"on_each_member's_sign": {"agree": 2, "disagree": 0}, "on_each_pair's_order": {"agree": 1, "disagree": 0}, "mean_difference": 0.16, "mean_absolute_difference_as_percent_of_the_mean_size": 15.0, "mean_absolute_difference_in_changes_between_members_as_percent_of_their_mean_size": 22.2}, "rev-vdW-DF2 against r²SCAN+rVV10": {"on_each_member's_sign": {"agree": 2, "disagree": 0}, "on_each_pair's_order": {"agree": 1, "disagree": 0}, "mean_difference": -0.025, "mean_absolute_difference_as_percent_of_the_mean_size": 2.3, "mean_absolute_difference_in_changes_between_members_as_percent_of_their_mean_size": 6.7}, "RPBE against r²SCAN+rVV10": {"on_each_member's_sign": {"agree": 2, "disagree": 0}, "on_each_pair's_order": {"agree": 1, "disagree": 0}, "mean_difference": -0.015, "mean_absolute_difference_as_percent_of_the_mean_size": 12.7, "mean_absolute_difference_in_changes_between_members_as_percent_of_their_mean_size": 60.0}}}, {"quantity": "the reaction energy, in eV", "methods_and_checks": ["Plane-wave PAW DFT on slabs in the DFT code, with no zero-point terms. A learned potential proposed the structures, r²SCAN+rVV10 converged them, and any other method is a single point on those. This sort of step missed our check against measurements. Against a barrier that we estimated from the measured lifetime of SiH₃ on Si(001) and an assumed prefactor, with zero-point terms added and the lowest of our mechanisms, r²SCAN+rVV10 was 0.34 eV too low (36% of its size). On the same structures the error was 0.34 eV (37%) in HSE06-D3(BJ), 0.53 eV (56%) in rev-vdW-DF2, 0.40 eV (43%) in RPBE. RPBE has no dispersion term, so can put a state that dispersion binds, as it does a large adsorbed molecule, far too high. The methods' agreement is therefore also counted without it."], "members": [{"member": "at neighbouring atoms of two dimers in one row (Ge–PHC(CH₃)₃ and Ge–H)", "note": "In rev-vdW-DF2 another of its products lies lower.", "r²SCAN+rVV10": -0.04, "HSE06-D3(BJ)": 0.13, "rev-vdW-DF2": 0.22, "RPBE": 0.31}, {"member": "at the two atoms of one dimer (Ge–PHC(CH₃)₃ and Ge–H)", "r²SCAN+rVV10": 0.08, "HSE06-D3(BJ)": 0.18, "rev-vdW-DF2": 0.17, "RPBE": 0.01}], "agreement": {"margin": 0.03, "all methods but RPBE": {"on_each_member's_sign": {"agree": 1, "disagree": 1}, "on_each_pair's_order": {"agree": 0, "disagree": 1}}, "all methods": {"on_each_member's_sign": {"agree": 0, "disagree": 1, "too_close_to_tell": 1}, "on_each_pair's_order": {"agree": 0, "disagree": 1}}, "HSE06-D3(BJ) against r²SCAN+rVV10": {"on_each_member's_sign": {"agree": 1, "disagree": 1}, "on_each_pair's_order": {"agree": 1, "disagree": 0}, "mean_difference": 0.135, "mean_absolute_difference_as_percent_of_the_mean_size": 225.0, "mean_absolute_difference_in_changes_between_members_as_percent_of_their_mean_size": 58.3}, "rev-vdW-DF2 against r²SCAN+rVV10": {"on_each_member's_sign": {"agree": 1, "disagree": 1}, "on_each_pair's_order": {"agree": 0, "disagree": 1}, "mean_difference": 0.175, "mean_absolute_difference_as_percent_of_the_mean_size": 291.7, "mean_absolute_difference_in_changes_between_members_as_percent_of_their_mean_size": 141.7}, "RPBE against r²SCAN+rVV10": {"on_each_member's_sign": {"agree": 0, "disagree": 1, "too_close_to_tell": 1}, "on_each_pair's_order": {"agree": 0, "disagree": 1}, "mean_difference": 0.14, "mean_absolute_difference_as_percent_of_the_mean_size": 350.0, "mean_absolute_difference_in_changes_between_members_as_percent_of_their_mean_size": 350.0}}}]}